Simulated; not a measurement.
{"material": "amorphous B₇₄N₂₆ at 3.061 g/cm³", "family": "covalent amorphous films", "design": {"base": "B", "second": "N", "second_percent": 26, "third": null, "third_percent": 0, "fourth": null, "fourth_percent": 0, "packing": 102}, "nominal_atomic_percent": {"B": 74.0, "N": 26.0}, "method": "One cell of this glass, which learned potentials quenched from the melt and DFT then relaxed. One cell's values scatter about the glass's. Springs hindered gas molecules from forming while it was hot, and where there is Si they also hinder any O from bonding to C or H. The density is an input. So fast a quench leaves far more dangling bonds than a real film has, and the composition may really crystallise or unmix. VASP then calculated the cells in r²SCAN+rVV10 at one k-point, without spin. A cell counts as relaxed if no force is over 0.15 eV/Å. A learned potential proposes how the ions follow a strain or a field, and directions in which it slides are pinned. That can leave one cell's modulus a fifth too high. The moduli are Voigt's averages, an upper bound. Neighbours are counted within 0.4 Å of the sum of their covalent radii but not across four-membered rings, and their means are over the atoms other than hydrogen. The mean bond length averages each kind of bond's median, and leaves out bonds to hydrogen. The formation energy is from the elements' crystals and molecules, whose runs had their own cutoff and k-meshes, with no correction. The electrons' responses are plain r²SCAN's. The spectrum is of independent electrons on a finer mesh, with the empty bands raised by HSE06's shift. The index is at 633 nm, from ε∞ in a finite field, with that spectrum's dispersion. A defect's absorption can pull a cell's index below √ε∞.", "check_against_measurements": {"summary": "Against measurements on deposited films, at their measured densities, this method's mean error, and its root-mean-square error in a change, were: Young's modulus 15% high and 31% (9 cases, and 4 with no value); index 31% high and 76% (10 cases, and 7 with no value); dielectric constant κ 4% low and 23% (13 cases, and 1 with no value). Over amorphous materials of all sorts, they were 1% high and 2% for 50 bond lengths, and 1% high and 13% for 53 coordination numbers. The index did no better than predicting no change. No formation energy or thermal conductivity was compared.", "properties": {"Young's modulus": {"bar": "missed, with an error in a change of 31%, against a bar of 22% and 143% for predicting no change", "least_change_taken_as_resolved": "37%"}, "dielectric constant κ": {"bar": "missed, with an error in a change of 23%, against a bar of 15% and 40% for predicting no change", "least_change_taken_as_resolved": "27%"}, "mean bond length": {"bar": "missed, with an error in a change of 2.7% among films, against a bar of 2% and 22% for predicting no change", "least_change_taken_as_resolved": "4%"}, "mean coordination number": {"bar": "missed, with an error in a change of 13% (15% among films), against a bar of 10% and 69% for predicting no change", "least_change_taken_as_resolved": "17%"}}, "failed": {"refractive index": "an error in a change of 76%, against a bar of 3.5% and 18% for predicting no change"}}, "atoms_in_the_cell": {"B": 74, "N": 26}, "density_g_per_cm3": 3.061, "youngs_modulus_gpa": 628.598, "mean_coordination": 4.84, "mean_bond_length_angstrom": 1.671, "formation_energy_ev_per_atom": -0.314, "pressure_gpa": 14.76, "bulk_modulus_gpa": 322.259, "shear_modulus_gpa": 267.511, "failures": [], "structure_from_the_learned_potential": {"cubic_cell_side_angstrom": 8.579, "positions_angstrom": {"B": [[1.482, 2.902, 6.6], [8.361, 1.651, 8.13], [0.111, 5.88, 7.295], [6.145, 1.269, 0.511], [3.989, 0.769, 1.228], [4.042, 1.888, 7.582], [5.379, 0.365, 2.396], [7.662, 7.186, 5.392], [5.841, 7.383, 2.515], [7.723, 4.438, 7.018], [5.289, 6.911, 4.448], [1.41, 1.046, 1.657], [4.134, 3.703, 7.206], [3.669, 6.822, 4.218], [2.937, 2.93, 2.17], [8.133, 7.511, 3.737], [0.424, 8.391, 6.818], [5.571, 5.886, 1.755], [2.117, 7.991, 8.564], [6.226, 6.488, 5.885], [2.782, 6.452, 8.342], [0.864, 4.328, 7.452], [1.308, 5.661, 8.426], [6.859, 8.571, 1.647], [1.781, 7.305, 2.603], [6.738, 3.784, 8.356], [0.044, 0.995, 5.527], [5.996, 8.042, 5.476], [7.025, 5.156, 1.089], [7.19, 1.931, 4.608], [0.265, 5.255, 1.941], [2.824, 3.044, 7.961], [5.672, 5.246, 4.914], [4.725, 3.191, 0.882], [6.693, 3.02, 3.189], [4.458, 0.574, 6.407], [6.073, 5.874, 3.314], [1.943, 4.346, 5.931], [3.342, 0.685, 3.45], [1.404, 6.766, 5.142], [7.201, 5.133, 5.579], [8.025, 3.286, 4.194], [1.124, 0.66, 4.268], [7.149, 5.677, 8.067], [7.849, 0.523, 2.891], [5.029, 2.658, 3.484], [7.352, 3.355, 1.55], [3.762, 7.827, 0.331], [0.637, 2.898, 3.049], [4.41, 4.953, 2.591], [4.062, 6.211, 1.0], [6.96, 4.619, 3.973], [2.651, 2.613, 4.712], [4.398, 6.662, 7.846], [5.074, 8.226, 7.694], [1.083, 3.386, 0.552], [4.226, 7.713, 1.974], [7.336, 0.217, 4.664], [2.933, 0.049, 5.95], [4.208, 4.536, 4.947], [3.287, 6.181, 6.665], [2.541, 5.259, 1.077], [8.379, 7.886, 0.756], [4.836, 2.487, 6.038], [6.66, 8.364, 8.377], [7.568, 2.96, 6.029], [5.601, 0.961, 5.008], [6.015, 6.799, 7.506], [5.442, 5.532, 0.07], [8.357, 6.241, 0.486], [8.502, 4.891, 4.458], [7.792, 5.922, 3.174], [2.117, 1.582, 7.794], [2.148, 4.884, 3.546]], "N": [[0.552, 1.332, 2.892], [2.55, 3.673, 0.839], [4.863, 1.119, 3.593], [2.889, 1.394, 2.08], [3.411, 4.76, 6.242], [1.062, 1.861, 0.347], [0.316, 7.003, 6.264], [4.14, 3.033, 4.762], [2.079, 3.323, 3.393], [3.551, 5.314, 3.76], [7.168, 2.368, 0.249], [2.52, 1.05, 4.66], [3.198, 7.747, 3.049], [6.268, 2.258, 5.847], [8.094, 0.139, 7.995], [1.329, 5.23, 4.815], [0.12, 2.139, 6.614], [4.387, 3.464, 2.283], [5.177, 4.089, 8.357], [1.886, 0.21, 7.21], [0.236, 3.714, 1.759], [1.693, 5.714, 2.319], [1.276, 8.163, 1.283], [4.734, 1.803, 0.373], [1.039, 7.669, 3.917], [2.833, 7.112, 5.546]]}}, "structure_relaxed_by_dft": {"cubic_cell_side_angstrom": 8.579, "positions_angstrom": {"B": [[1.467, 2.917, 6.656], [8.349, 1.636, 8.14], [0.117, 5.894, 7.293], [6.127, 1.247, 0.48], [3.901, 0.772, 1.107], [4.11, 1.953, 7.506], [5.349, 0.34, 2.287], [7.659, 7.148, 5.386], [5.818, 7.372, 2.435], [7.749, 4.521, 7.005], [5.289, 7.06, 4.467], [1.378, 1.049, 1.648], [4.143, 3.701, 7.22], [3.668, 6.839, 4.211], [2.934, 2.928, 2.138], [8.13, 7.551, 3.755], [0.399, 8.417, 6.77], [5.567, 5.849, 1.777], [2.113, 8.014, 8.548], [6.207, 6.528, 5.906], [2.801, 6.466, 8.337], [0.857, 4.342, 7.496], [1.346, 5.707, 8.403], [6.845, 8.572, 1.618], [1.765, 7.304, 2.61], [6.77, 3.77, 8.301], [0.056, 1.063, 5.53], [6.078, 8.098, 5.622], [7.036, 5.112, 1.055], [7.107, 1.942, 4.716], [0.26, 5.236, 2.049], [2.822, 3.009, 7.97], [5.662, 5.27, 4.914], [4.8, 3.182, 0.899], [6.702, 2.98, 3.232], [4.526, 0.609, 6.346], [6.095, 5.967, 3.348], [1.974, 4.299, 5.918], [3.275, 0.681, 3.372], [1.403, 6.763, 5.137], [7.179, 5.237, 5.578], [8.06, 3.224, 4.255], [1.113, 0.697, 4.271], [7.152, 5.695, 8.083], [7.809, 0.534, 2.888], [5.045, 2.605, 3.519], [7.322, 3.34, 1.566], [3.748, 7.85, 0.304], [0.637, 2.885, 3.064], [4.455, 4.914, 2.635], [4.066, 6.214, 0.996], [6.914, 4.596, 3.996], [2.693, 2.611, 4.677], [4.407, 6.703, 7.873], [5.185, 8.287, 7.657], [1.043, 3.396, 0.541], [4.207, 7.697, 1.957], [7.328, 0.256, 4.721], [2.945, 0.069, 5.953], [4.226, 4.529, 4.96], [3.324, 6.184, 6.643], [2.505, 5.245, 1.05], [8.402, 7.88, 0.752], [4.934, 2.479, 6.041], [6.715, 8.31, 8.418], [7.603, 3.069, 6.134], [5.202, 0.412, 4.722], [6.015, 6.792, 7.515], [5.484, 5.537, 0.098], [8.376, 6.239, 0.515], [8.56, 4.772, 4.446], [7.791, 5.938, 3.322], [2.054, 1.586, 7.809], [2.163, 4.878, 3.542]], "N": [[0.546, 1.326, 2.891], [2.523, 3.674, 0.831], [4.788, 1.055, 3.48], [2.859, 1.394, 2.027], [3.422, 4.749, 6.272], [1.032, 1.861, 0.361], [0.32, 7.005, 6.251], [4.179, 3.01, 4.769], [2.104, 3.315, 3.375], [3.565, 5.314, 3.766], [7.152, 2.356, 0.235], [2.524, 1.066, 4.634], [3.172, 7.738, 3.025], [6.354, 2.413, 5.924], [8.118, 0.117, 7.992], [1.349, 5.204, 4.832], [0.135, 2.154, 6.653], [4.403, 3.438, 2.287], [5.183, 4.087, 8.36], [1.899, 0.221, 7.21], [0.223, 3.702, 1.79], [1.686, 5.702, 2.326], [1.277, 8.166, 1.277], [4.73, 1.814, 0.356], [1.039, 7.679, 3.924], [2.833, 7.114, 5.542]]}}, "run_times": ["melt and quenches on learned NEPs in LAMMPS, and an anneal on PET-MAD-S 1.6, 6 runs (100 atoms): 3,576 to 5,755 s each on 4 vCPUs (AMD EPYC, Intel Xeon).", "r²SCAN+rVV10 relaxation in VASP, 6 runs (100 atoms): 422 to 894 s each on 16 vCPUs (AMD EPYC).", "r²SCAN response to a field in VASP, 2 runs (100 atoms): 456 to 833 s each on 16 vCPUs (AMD EPYC, Intel Xeon).", "r²SCAN+rVV10 force constants in VASP, 2 runs (100 atoms): 329 to 568 s each on 16 vCPUs (AMD EPYC, Intel Xeon).", "r²SCAN+rVV10 elastic constants in VASP, 6 runs (100 atoms): 518 to 1,134 s each on 16 vCPUs (AMD EPYC, Intel Xeon).", "HSE06 levels in VASP, 4 runs (100 atoms): 51 to 63 s each on 16 vCPUs (AMD EPYC).", "r²SCAN optical spectrum in VASP, 4 runs (100 atoms): 129 to 245 s each on 16 vCPUs (AMD EPYC, Intel Xeon).", "r²SCAN response to a field in VASP, with no result, 2 runs: 976 to 2,942 s each on 16 vCPUs (AMD EPYC, Intel Xeon)."]}